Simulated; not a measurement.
{"material": "GaN with Zn on 16.7% of the cation sites and Ta on 8.33% of the cation sites, stress-free", "series": ["GaN with 8 X on cation sites and 4 Ta on cation sites, in a cell of 48 formula units, stress-free: the element X changes", "GaN with 8 Zn on cation sites and 4 X on cation sites, in a cell of 48 formula units, stress-free: the element X changes", "GaN with 2n Zn on cation sites and n Ta on cation sites, in a cell of 48 formula units, stress-free: the number n changes"], "method": "Plane-wave PAW DFT in our DFT code, with static nuclei, in a neutral periodic cell of 48 formula units, Ga36Zn8Ta4N48. Structures were searched with the learned potential PET-MAD, which also proposed the steps, and relaxed on r²SCAN+rVV10's forces at the k-point (¼, ¼, ¼). Values in r²SCAN, PBEsol and LDA are each relaxed again in that functional, on its own lattice, and HSE06's are single points on the r²SCAN+rVV10 structures. Energies, gaps and charges are taken on four k-points that include Γ, after a search for lower electronic states, which also tries spin in the main method, and in the others if the gap is narrow. A gap is between the last filled and the first empty level there, a defect's included. The smooth cutoff is centred at 570 eV, or 510 eV in HSE06. The cell's size and c/a are free, and it keeps its hexagonal or cubic shape. The cations are in one fixed quasi-random arrangement. Coordinations are Hoppe's effective ones, with their weighted bond lengths. The layered structure is the wurtzite's own cell, relaxed with each column's mean buckling held at zero, so it needn't be a minimum. Rock salt and zinc blende have a quasi-random arrangement of their own. Two cells' levels are lined up by the mean electrostatic potential at their N atoms. There is no vibrational, surface or interface energy.", "known_errors": ["The checks against measurements give mean differences, for r²SCAN+rVV10 unless another method is named. Our marks were set beforehand. A value's is in brackets, and changes between compositions or stresses have to be within 50% of their size, with 80% going the right way.", "The lattice constant a, against AlScN and GaScN films: 0.8% off on 13 values (mark 1%); the changes are 31% off; 9 of 9 go the right way. This met our marks.", "The ratio c/a, against AlScN, AlBN, GaScN and ZnMgO films: 0.9% off on 20 values (mark 1.5%); the changes are 33% off; 12 of 12 go the right way. This met our marks.", "The HSE06 gap, against AlScN, AlBN, AlYN and ZnMgO films: 12% off on 13 values (mark 10%); the changes are 39% off; 7 of 8 go the right way. This missed our marks.", "The dopant's share past which rock salt is lower than wurtzite, against where it first appears in films: 33% off on 4 values (mark 25%). This missed our marks. It's 49% against 35 to 40% in AlScN, 37% against 58% in ZnMgO, and 19% against 30% in AlCrN.", "Other dopants weren't checked, nor the effects of vacancies or strain.", "VASP's r²SCAN+rVV10 differs by 1% on 7 energies (of 339 meV per formula unit on average).", "In undoped crystals, on 33 energies (of 350 meV per formula unit on average), the differences from the RPA are 3% for r²SCAN+rVV10, 5% for r²SCAN, 9% for PBEsol, 6% for LDA and 4% for HSE06.", "A doped cell's stress-free phases are searched twice, the second time harder. So a lower form may remain.", "Another quasi-random arrangement of the dopants changed 36 energies between phases by 5% on average, and 27 meV per formula unit at most."], "energy_over_the_wurtzite_phase_meV_per_formula_unit": {"layered hexagonal (held flat)": {"r²SCAN+rVV10": 372.1, "r²SCAN": 380.3, "PBEsol": 352.1, "LDA": 363.9, "HSE06": 375.0, "methods_agree_on_the_sign": "yes"}, "rock salt": {"r²SCAN+rVV10": 678.1, "r²SCAN": 733.3, "PBEsol": 653.4, "LDA": 667.5, "HSE06": 733.2, "methods_agree_on_the_sign": "yes"}, "zinc blende": {"r²SCAN+rVV10": 61.7, "r²SCAN": 61.6, "PBEsol": 55.8, "LDA": 56.8, "HSE06": 68.7, "methods_agree_on_the_sign": "yes"}}, "lowest_of_these": {"r²SCAN+rVV10": "wurtzite", "r²SCAN": "wurtzite", "PBEsol": "wurtzite", "LDA": "wurtzite", "HSE06": "wurtzite"}, "changes": {"from": "GaN, stress-free", "the layered hexagonal (held flat) phase's energy over the wurtzite phase's, in meV per formula unit": {"r²SCAN+rVV10": -118.1, "r²SCAN": -115.1, "PBEsol": -116.0, "LDA": -123.1, "HSE06": -114.7, "methods_agree_on_the_sign": "yes"}, "the rock salt phase's energy over the wurtzite phase's, in meV per formula unit": {"r²SCAN+rVV10": -213.2, "r²SCAN": -213.8, "PBEsol": -207.1, "LDA": -213.1, "HSE06": -221.9, "methods_agree_on_the_sign": "yes"}, "the zinc blende phase's energy over the wurtzite phase's, in meV per formula unit": {"r²SCAN+rVV10": 48.0, "r²SCAN": 47.6, "PBEsol": 44.2, "LDA": 46.0, "HSE06": 49.8, "methods_agree_on_the_sign": "yes"}, "the wurtzite phase's gap, in eV": {"r²SCAN+rVV10": -0.7, "r²SCAN": -0.68, "PBEsol": -0.63, "LDA": -0.73, "HSE06": -0.67, "methods_agree_on_the_sign": "yes"}, "the wurtzite phase's last filled and first empty levels, in eV": {"HSE06": [0.64, -0.04]}}, "phases": {"wurtzite": {"search": "PET-MAD relaxed 51 starts, of which 51 kept this phase, and r²SCAN+rVV10 refined 2.", "r²SCAN+rVV10": {"a_A": 3.214, "c_A": 5.204, "c_over_a": 1.619, "mean_u": 0.3772, "least_and_most_buckling_of_a_column_A": [0.56, 0.7], "volume_per_cation_site_A3": 23.28, "by_element": {"Ga": {"coordination": 3.9, "bond_A": 1.945, "bader_charge_e": 1.66}, "Zn": {"coordination": 3.9, "bond_A": 2.021, "bader_charge_e": 1.12}, "Ta": {"coordination": 4.0, "bond_A": 1.946, "bader_charge_e": 2.5}, "N": {"coordination": 3.9, "bond_A": 1.958, "bader_charge_e": -1.64}}}, "r²SCAN": {"a_A": 3.222, "c_A": 5.216}, "PBEsol": {"a_A": 3.218, "c_A": 5.212}, "LDA": {"a_A": 3.187, "c_A": 5.166}, "gap_eV": {"r²SCAN+rVV10": 1.67, "r²SCAN": 1.68, "PBEsol": 1.26, "LDA": 1.4, "HSE06": 2.59}}, "layered hexagonal (held flat)": {"r²SCAN+rVV10": {"a_A": 3.348, "c_A": 4.658, "c_over_a": 1.391, "mean_u": 0.5, "least_and_most_buckling_of_a_column_A": [0.0, 0.0], "volume_per_cation_site_A3": 22.61, "by_element": {"Ga": {"coordination": 3.7, "bond_A": 1.957, "bader_charge_e": 1.7}, "Zn": {"coordination": 3.7, "bond_A": 2.02, "bader_charge_e": 1.15}, "Ta": {"coordination": 4.0, "bond_A": 1.982, "bader_charge_e": 2.55}, "N": {"coordination": 3.7, "bond_A": 1.97, "bader_charge_e": -1.68}}}, "r²SCAN": {"a_A": 3.349, "c_A": 4.697}, "PBEsol": {"a_A": 3.35, "c_A": 4.678}, "LDA": {"a_A": 3.321, "c_A": 4.63}, "gap_eV": {"r²SCAN+rVV10": 1.64, "r²SCAN": 1.66, "PBEsol": 1.34, "LDA": 1.3, "HSE06": 2.39}, "last_filled_and_first_empty_levels'_shifts_from_the_wurtzite_phase_eV": {"HSE06": [0.03, -0.16]}}, "rock salt": {"search": "PET-MAD relaxed 51 starts, of which 51 kept this phase, and r²SCAN+rVV10 refined 2.", "r²SCAN+rVV10": {"a_A": 4.26, "volume_per_cation_site_A3": 19.33, "by_element": {"Ga": {"coordination": 5.8, "bond_A": 2.105, "bader_charge_e": 1.74}, "Ta": {"coordination": 5.7, "bond_A": 2.083, "bader_charge_e": 2.65}, "Zn": {"coordination": 5.8, "bond_A": 2.193, "bader_charge_e": 1.2}, "N": {"coordination": 5.7, "bond_A": 2.117, "bader_charge_e": -1.73}}}, "r²SCAN": {"a_A": 4.271}, "PBEsol": {"a_A": 4.267}, "LDA": {"a_A": 4.229}, "gap_eV": {"r²SCAN+rVV10": 1.5, "r²SCAN": 1.5, "PBEsol": 0.94, "LDA": 0.96, "HSE06": 2.34}, "last_filled_and_first_empty_levels'_shifts_from_the_wurtzite_phase_eV": {"HSE06": [-0.21, -0.45]}}, "zinc blende": {"search": "PET-MAD relaxed 51 starts, of which 51 kept this phase, and r²SCAN+rVV10 refined 2.", "r²SCAN+rVV10": {"a_A": 4.538, "volume_per_cation_site_A3": 23.36, "by_element": {"Ga": {"coordination": 3.9, "bond_A": 1.944, "bader_charge_e": 1.65}, "Ta": {"coordination": 4.0, "bond_A": 1.943, "bader_charge_e": 2.48}, "Zn": {"coordination": 3.8, "bond_A": 2.013, "bader_charge_e": 1.1}, "N": {"coordination": 3.9, "bond_A": 1.957, "bader_charge_e": -1.63}}}, "r²SCAN": {"a_A": 4.548}, "PBEsol": {"a_A": 4.543}, "LDA": {"a_A": 4.5}, "gap_eV": {"r²SCAN+rVV10": 1.09, "r²SCAN": 1.15, "PBEsol": 0.8, "LDA": 0.74, "HSE06": 1.85}, "last_filled_and_first_empty_levels'_shifts_from_the_wurtzite_phase_eV": {"HSE06": [0.29, -0.44]}}}, "r²SCAN+rVV10_structure_of_the_wurtzite_phase": {"cell_A": [[9.643, 0.0, 0.0], [0.0, 11.134, 0.0], [0.0, 0.0, 10.408]], "fractional_positions": {"Ga": "0.0000 0.9998 0.9980; 0.1634 0.2486 0.0002; 0.9969 0.1666 0.2476; 0.1577 0.4116 0.2516; 0.0000 0.0018 0.4998; 0.1634 0.2514 0.4931; 0.9936 0.1660 0.7523; 0.1592 0.4176 0.7536; 0.9976 0.4993 0.0007; 0.0016 0.6614 0.2522; 0.1662 0.9246 0.2535; 0.9974 0.4969 0.5009; 0.1596 0.7551 0.4975; 0.9943 0.6634 0.7520; 0.1615 0.9209 0.7571; 0.3333 0.1679 0.2532; 0.5016 0.4081 0.2543; 0.5020 0.2496 0.4945; 0.3344 0.4911 0.9979; 0.5055 0.7545 0.9886; 0.5004 0.9321 0.2549; 0.5029 0.7559 0.4984; 0.5060 0.9206 0.7542; 0.8294 0.2472 0.9997; 0.6681 0.1664 0.2491; 0.6685 0.0012 0.4996; 0.8333 0.2505 0.4986; 0.6721 0.1657 0.7531; 0.8320 0.4151 0.7509; 0.6661 0.4961 0.9942; 0.8397 0.7526 0.9916; 0.8344 0.9242 0.2514; 0.6688 0.4926 0.5048; 0.8385 0.7539 0.5018; 0.6746 0.6634 0.7515; 0.8341 0.9186 0.7529", "Zn": "0.1591 0.7549 0.9962; 0.3337 0.9974 0.0017; 0.5061 0.2482 0.0019; 0.3323 0.0006 0.4968; 0.5056 0.4156 0.7563; 0.3320 0.4910 0.4993; 0.6672 0.0017 0.9999; 0.8389 0.4108 0.2525", "Ta": "0.3329 0.1676 0.7452; 0.3305 0.6667 0.2485; 0.3330 0.6662 0.7504; 0.6707 0.6670 0.2461", "N": "0.0004 0.9996 0.1877; 0.1659 0.2486 0.1874; 0.9984 0.1660 0.4368; 0.1585 0.4157 0.4364; 0.9993 0.0017 0.6871; 0.1622 0.2523 0.6866; 0.9992 0.1677 0.9381; 0.1645 0.4158 0.9402; 0.0047 0.5031 0.1859; 0.1671 0.7505 0.1965; 0.9986 0.6650 0.4397; 0.1591 0.9154 0.4387; 0.9986 0.4997 0.6892; 0.1644 0.7505 0.6882; 0.9959 0.6608 0.9359; 0.1614 0.9201 0.9375; 0.3324 0.0018 0.1961; 0.4997 0.2476 0.1958; 0.3315 0.1739 0.4412; 0.5063 0.4164 0.4388; 0.3334 0.9976 0.6954; 0.5026 0.2445 0.6848; 0.3269 0.1729 0.9267; 0.5001 0.4209 0.9460; 0.3311 0.4991 0.1920; 0.4996 0.7514 0.1865; 0.3332 0.6744 0.4343; 0.5069 0.9148 0.4393; 0.3233 0.5049 0.6945; 0.5032 0.7471 0.6860; 0.3384 0.6615 0.9368; 0.5002 0.9120 0.9346; 0.6679 0.9991 0.1950; 0.8326 0.2444 0.1858; 0.6687 0.1659 0.4394; 0.8329 0.4164 0.4443; 0.6690 0.9991 0.6867; 0.8343 0.2505 0.6867; 0.6720 0.1681 0.9331; 0.8333 0.4156 0.9392; 0.6601 0.5059 0.1880; 0.8377 0.7500 0.1879; 0.6685 0.6656 0.4338; 0.8346 0.9162 0.4390; 0.6721 0.5033 0.6886; 0.8339 0.7514 0.6873; 0.6704 0.6664 0.9411; 0.8396 0.9138 0.9367"}}, "run_times": ["one phase's search with PET-MAD, and its r²SCAN+rVV10 relaxations in our DFT code, 6 runs (96 atoms): 121 to 313 s each on 8 vCPUs (AMD EPYC 9755, Intel Xeon).", "one route's r²SCAN+rVV10 relaxations and elastic bands in our DFT code, with starts and steps from PET-MAD (96 atoms): 2,007 s on 8 vCPUs (Intel Xeon).", "r²SCAN+rVV10 single points in our DFT code, with a search for lower electronic states and Bader charges (96 atoms): 2,082 s on 8 vCPUs (Intel Xeon).", "the phases, bands and saddle relaxed again in r²SCAN, in our DFT code, with steps from PET-MAD (96 atoms): 1,177 s on 8 vCPUs (Intel Xeon).", "r²SCAN single points in our DFT code, with a search for lower electronic states (96 atoms): 1,201 s on 8 vCPUs (Intel Xeon).", "the phases, bands and saddle relaxed again in PBEsol, in our DFT code, with steps from PET-MAD (96 atoms): 816 s on 8 vCPUs (Intel Xeon).", "PBEsol single points in our DFT code, with a search for lower electronic states (96 atoms): 224 s on 8 vCPUs (Intel Xeon).", "the phases, bands and saddle relaxed again in LDA, in our DFT code, with steps from PET-MAD (96 atoms): 1,338 s on 8 vCPUs (Intel Xeon).", "LDA single points in our DFT code, with a search for lower electronic states (96 atoms): 105 s on 8 vCPUs (AMD EPYC).", "HSE06 single points in our DFT code, with a search for lower electronic states (96 atoms): 69 s on one H100."]}